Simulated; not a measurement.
{"formula": "Sr4CaO5", "space_group": "I4/m", "property": "point defect", "of": {"defect": "Li on Sr's site"}, "method": {"name": "HSE06 supercell at one k-point, with the atoms held where r²SCAN left them after a search in PBEsol, and corrected for its size", "program": "VASP 6.6.1, with our DFT code for the band gap and the permittivities, and pydefect 0.10.1 for the correction", "known_error": "Only two deep acceptors' levels were checked, which were 0.06 and 0.13 eV deeper than measured; it binds localised holes less deeply than our study in r²SCAN, by up to 2 eV in the widest gaps."}, "notes": ["Charges from +3 to −1 were calculated, in a supercell of 50 atoms whose images lie 9.5 Å apart. There, at one mean-value k-point, away from Γ, VASP relaxed 16 defect structures with PBEsol, and then, with r²SCAN, the best at each charge that the defect held. A relaxation stops, often at its first step in the second functional, once it is predicted to gain under 4 meV more in the first or 8 meV in the second, and that gain is counted. One that runs out of steps may have up to 50 meV left. The size correction (after Kumagai and Oba) uses a static permittivity of 18 to 23 by axis.", "This Li has no valence electron left to give once the defect's charge is −1, so at +1 the further holes are on the host's atoms. Only the nearest neighbours are listed, so longer bonds may be left out.", "The remaining notes are on the crystal's structure and ground state.", "The gap in r²SCAN is typically 20 to 30% too narrow, by our tests."], "caution": "Some of these results are doubtful; see the notes after them.", "values": {"host_band_gap_eV": 4.89, "stable_charges": null, "transition_levels": [{"charges": "+1/-1", "above_valence_band_eV": null, "below_conduction_band_eV": null}]}, "structure": {"cell": {"a": 8.044, "c": 5.101}, "sites": [["Sr", "8h", 0.2021, 0.3995, 0], ["Ca", "2a", 0, 0, 0], ["O", "2b", 0, 0, 0.5], ["O", "8h", 0.0952, 0.7102, 0]], "relaxed_in": "r²SCAN", "starting_structure": "a calculated one from the Alexandria database"}, "ground_state": {"method": "r²SCAN", "program": "our DFT code", "energy_above_hull_meV_per_atom": 20, "magnetic_order": "none"}, "notes_on_the_results": {"notes": ["VASP then ran HSE06 on three of the defect's structures and on the perfect cell, with the atoms held. Those are the states that were stable in r²SCAN or might become so, and the hybrid hasn't tested any other charge. The valence-band top is the perfect cell's highest level, moved by r²SCAN's step from its k-point to the true top, and the gap of 4.9 eV is HSE06's by our DFT code.", "As the Fermi level rises through the gap, the defect's charge seems to go from +1 to −1. (+1/−1) isn't settled: at a charge of 0, the study in r²SCAN, with self-interaction taken out, traps its hole, and the hybrid binds it less than that study does, and by under 0.6 eV if at all, on a structure from that study. Whatever that state's energy, the charges +1 and −1 cross 0.73 eV above the valence-band top and 4.16 eV below the conduction-band bottom, so the acceptor level is at least that deep. The charge of +1 may not be stable at all, since the state at a charge of 0 may lie lower.", "Counting from the valence-band top, the study from r²SCAN's energies, in the same gap, has (+1/0) unsettled at 0.25 eV; (0/−1) at 0.99 eV. That study's energy at a charge of 0 isn't plain r²SCAN's, whose self-interaction tends to spread a carrier. The trapped hole's energy is taken from its orbital, as calculated in the same structure without that carrier.", "At a charge of −1, it has 3 O at 2.09 to 2.36 Å, where Sr had 6 O at 2.53 to 2.64 Å (of which 3 O are now 2.89 to 3.30 Å away), and lies 0.6 Å off the site. At a charge of +1, it has 4 O at 1.98 to 2.57 Å, where Sr had 6 O at 2.53 to 2.64 Å (of which 2 O are now 2.95 to 3.43 Å away), and lies 0.7 Å off the site, and one O atom has moved 2.3 Å off its site, and two O have formed a bond of 1.52 Å.", "At a charge of +1, HSE06 leaves a force of 0.8 eV/Å, net of any in the perfect cell, on an atom, so that state might gain up to some tenths of an eV by relaxing. With self-interaction taken out, the study in r²SCAN traps a hole 0.99 eV from the valence-band top, at a charge of 0. Methods can differ by half an eV or more on such a carrier, even on one structure.", "These further numbers aren't settled. A state at a charge of 0 isn't counted, since a carrier is bound less than in r²SCAN with its self-interaction taken out. If it is counted, then by HSE06's own states, at +1, 0 and −1, the metastable (0/−1) lies 0.58 eV above the valence-band top.", "HSE06 often makes so wide a gap too narrow, by a few tenths of an eV or, in the widest, by over 2 eV, so levels may lie further from one edge or both than is given, and one just inside the true gap may be missed."]}, "run_times": {"this_property": ["Our DFT code, r²SCAN single point (10 atoms, 48 k-points): 6 s on 4 vCPUs (AMD EPYC).", "Our DFT code, HSE06 single point with band energies (10 atoms, 45 k-points, bands at 2 k-points): 27 s on 16 vCPUs (AMD EPYC).", "Our DFT code, r²SCAN single point with band energies (10 atoms, 6×6×6 k-mesh, bands at 4 k-points): 10 s on 4 vCPUs (AMD EPYC).", "Our DFT code, r²SCAN DFPT Γ-point phonons, permittivity and Born charges with their ground state (10 atoms, 48 k-points, further k-points of its own for the field's response): 15 s on 16 vCPUs (AMD EPYC).", "pydefect, finite-size charge corrections, 30 runs: 2 to 5 s each on 4 vCPUs (AMD EPYC), summing to 96 s.", "Its runs, timed or not, include those on the perfect crystal, and the semilocal search for the defect's structures."]}}